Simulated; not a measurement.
{"formula": "SrAuAl3", "space_group": "I4mm", "property": "Bader charges", "method": {"name": "r²SCAN, with Bader's analysis of the density", "program": "our DFT code", "known_error": "In our tests on over 100 crystals, our DFT code's and VASP's mean charges of an element differed by 0.01 e in the median, and by about 0.3 e at most, in perchlorates, where our DFT code's match a calculation with all the electrons."}, "notes": ["Sites are numbered by element in the order of the structure's list, and are given only where an element's atoms differ by 0.05 e or more.", "A Bader charge is not an oxidation state: in a salt it's usually smaller, and in an alloy it also counts how the atoms share the space.", "Our own script averages the atoms' charges, and gives any maximum of the density on a bond between two like atoms of a non-metal or metalloid to those atoms.", "Electrons between the atoms, as in an electride, count as an atom's unless the density has a maximum there.", "The values leave out spin–orbit coupling."], "structure": {"cell": {"a": 4.349, "c": 11.316}, "sites": [["Sr", "2a", 0, 0, 0], ["Au", "2a", 0, 0, 0.3804], ["Al", "2a", 0, 0, 0.6086], ["Al", "4b", 0, 0.5, 0.2522]], "relaxed_in": "r²SCAN", "starting_structure": "a calculated one, made by putting other elements into a structure from the Materials Project or the Crystallography Open Database and relaxing it with the learned potential PET-OMat"}, "values": {"mean_charges_e": {"Sr": 1.36, "Au": -2.77, "Al": 0.47}, "charges_of_unlike_sites_e": {"Al1": -0.14, "Al2": 0.77}, "mean_basin_volumes_Å3": {"Sr": 18.8, "Au": 36.7, "Al": 17.2}}, "ground_state": {"method": "r²SCAN", "program": "our DFT code", "energy_above_hull_meV_per_atom": 0, "magnetic_order": "none"}, "run_times": {"this_property": ["Our DFT code, r²SCAN single point with Bader charges (5 atoms, 864 k-points): 11 s on 4 vCPUs (AMD EPYC)."]}}